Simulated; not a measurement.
{"formula": "Fe6AlGe", "space_group": "P-6m2", "property": "magnetic moments under pressure", "method": {"name": "r²SCAN, from cells of slightly less and more volume with the shape and atoms relaxed, at 0 K", "program": "dft", "known_error": "In our tests of r²SCAN on three strongly magnetic metals, the net moment's fall with pressure was within 12% of the measured one in two of them, but three times too small in YFe₂, and in 29 crystals whose d ln m/d ln V was 1 or more, another meta-GGA found no magnetic order in half, and typically differed by a factor of two in the rest."}, "notes": ["The remaining notes are on the crystal's structure and ground state.", "r²SCAN puts the magnetic metals Cr, Fe and Co too low in energy beside many of their compounds, so one that has been made can seem unstable, most of all where that element is among its competing phases.", "r²SCAN can give a metal moments that are too large, or that the real one lacks, and can choose the wrong order."], "caution": "Some of these results are doubtful; see the notes after them.", "structure": {"cell": {"a": 5.167, "c": 4.225}, "sites": [["Fe", "3j", 0.5063, 0.4937, 0], ["Fe", "3k", 0.8267, 0.1733, 0.5], ["Al", "1a", 0, 0, 0], ["Ge", "1d", "1/3", "2/3", 0.5]], "relaxed_in": "r²SCAN", "starting_structure": "a calculated one from the Alexandria database"}, "values": {"log_moment_slope_with_log_volume": 0.83, "hydrostatic_bulk_modulus_GPa": 140}, "ground_state": {"method": "r²SCAN", "program": "dft", "energy_above_hull_meV_per_atom": 49, "magnetic_order": "ferromagnetic"}, "notes_on_the_results": {"notes": ["With 2% less and more volume (steps of 0.02 in ln V), and the shape and atoms relaxed, in the same magnetic order, the pressure changes by +2.85 and −2.76 GPa, which is a bulk modulus of 140 GPa. Each 1% of volume changes a by 0.35% and c by 0.30%.", "The integral of the spin density's size, which is 2.13 μB per atom, changes by −1.79% when squeezed and by +1.53% when stretched, so d ln m/d ln V is 0.83. The net moment changes by −0.277 and +0.223 μB per formula unit.", "Its elastic constants didn't settle whether the structure is mechanically stable, and these results are for it with its symmetry kept.", "The remaining notes are on the crystal's structure and ground state.", "Another structure of this formula, one built by analogy with a form of Ni₆AlGe, in space group P4/mmm, lies 44 meV per atom below the crystal."]}, "run_times": {"this_property": ["r²SCAN relaxation in a fixed cell, 5 runs (8 atoms, 1,200 k-points, spin-polarised): from 16 s (1 step) to 25 s (3 steps) on 16 vCPUs (AMD EPYC), summing to 1.7 min."]}}